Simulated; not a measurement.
{"formula": "Hf2MnGa3", "space_group": "P6_3/mmc", "property": "orbital make-up of the electronic states", "method": {"name": "r²SCAN, with Löwdin's projections of the states", "program": "our DFT code", "known_error": "In our tests on 61 crystals, our DFT code and VASP agreed within 0.05 eV on a centre and 1 point on a share nine times in ten, but another choice of orbitals often changes a share by 10 to 60% of itself, and typically moves a centre by 0.1 eV, or by 0.3 for an early metal's d and 0.7 for a metal's p."}, "notes": ["Our DFT code projects the states on free atoms' orbitals, made orthogonal by Löwdin's method, and our own script averages over energy, so counts and shares are approximate.", "A shell's centre is the mean energy of the middle 80% of its filled states, over all its element's atoms, and its marks are the means around their 10% and 90% points. Its count includes its share of the bonds, so a formally empty shell has one too.", "Energies are from the Fermi level, and states are counted down to −12 eV, or −17 for Hf 5d, Ga 4s and Ga 4p. A shell may have gaps between its marks, so its centre is a mean and needn't be a level. Weight in a distant band can pull a mark far out, and the centre too.", "Densities of states are of both spins, and are converged to about 5%, except beside narrow peaks and in dips. Those at the Fermi level are averaged over about 0.1 eV, so beside a steep edge they take in its tail.", "The rest of the states lies in shells that aren't named, such as most elements' outer s, or in no orbital, as between the atoms. Most metals' empty p shells aren't projected on, so their neighbours' counts and shares take in part of that weight.", "These states are calculated without spin–orbit coupling, which would split Hf 5d.", "The remaining notes are on the crystal's structure and ground state.", "r²SCAN can give a metal moments that are too large, or that the real one lacks, and can choose the wrong order."], "caution": "The crystal's structure or ground state is in some doubt; see the notes after the results.", "values": {"filled_shells": {"Hf 5d": {"electrons_per_atom": 3.1, "centre_eV": -1.92, "lower_mark_eV": -5.9, "upper_mark_eV": -0.3}, "Mn 3d": {"electrons_per_atom": 5.6, "centre_eV": -2.63, "lower_mark_eV": -4.1, "upper_mark_eV": -0.7}, "Ga 4s": {"electrons_per_atom": 1.0, "centre_eV": -7.27, "lower_mark_eV": -10.4, "upper_mark_eV": -2.8}, "Ga 4p": {"electrons_per_atom": 2.4, "centre_eV": -3.75, "lower_mark_eV": -8.4, "upper_mark_eV": -1.0}}, "states_at_the_fermi_level_per_eV_per_atom": 0.45, "mean_states_per_eV_per_atom_in_ranges_from_the_fermi_level": {"−1.5 to 0 eV": 0.65, "−0.3 to 0 eV": 0.61, "0 to 0.3 eV": 0.48, "0 to 1.5 eV": 0.49}, "shares_at_the_fermi_level_percent": {"Hf 5d": 59, "Mn 3d": 22, "Ga 4p": 11, "Ga 4s": 2, "the rest": 5}, "states_at_the_fermi_level_per_eV_per_atom_of_its_element": {"Hf 5d": 0.8, "Mn 3d": 0.6, "Ga 4s": 0.019, "Ga 4p": 0.1}}, "structure": {"cell": {"a": 5.227, "c": 8.356}, "sites": [["Hf", "4f", "1/3", "2/3", 0.0595], ["Mn", "2a", 0, 0, 0], ["Ga", "6h", 0.8302, 0.6604, 0.25]], "relaxed_in": "r²SCAN", "starting_structure": "a calculated one from the Alexandria database"}, "ground_state": {"method": "r²SCAN", "program": "our DFT code", "energy_above_hull_meV_per_atom": 20, "magnetic_order": "antiferromagnetic"}, "notes_on_the_results": {"notes": ["Within 1.5 eV of the Fermi level the density of states, per eV and atom and averaged over about 0.1 eV, is highest (0.99) at −0.35 eV. Within 1.5 eV of the Fermi level it is lowest (0.35) at +0.40 eV.", "The remaining notes are on the crystal's structure and ground state.", "A non-collinear magnetic order, of which none was calculated, is likely to be lower.", "In its magnetic order, a distortion shifts atoms by up to 0.02 Å, which is averaged out in the structure that is given."]}, "run_times": {"this_property": ["Our DFT code, r²SCAN single point with density of states (24 atoms, 140 k-points, 832-point k-mesh for the density of states, spin-polarised): 4.5 min on 16 vCPUs (AMD EPYC)."]}}